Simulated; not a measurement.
{"step": "SiClCH2CHCH2* → SiCH2CHCH2* + Cl*", "face": "δ-Ni₂Si(100)", "about": "Part of a network of reactions for the thermal atomic layer deposition of Ni2Si on itself. The slab was cut from the crystal at rev-vdW-DF2's lattice (a = 5.016, b = 3.715, c = 7.040 Å), and is 6.9 Å thick, with its lowest 44% of atoms held and Ni outermost. In rev-vdW-DF2 it had the lowest surface energy, by only 1 to 3%, of 57 endings of 9 low-index faces that aren't polar, each in its smallest cell, at chemical potentials midway between those of the film's equilibria with its two neighbouring solids. In rev-vdW-DF2's tests of this slab with Cl, CO and an adatom, a finer k-mesh than the energies' moved an energy of adsorption by up to 0.007 eV (0.5%), a wider cell (where the site was the same) by 0.009 eV (0.7%), and more held layers by 0.07 eV (5.0%), where the percentages are of those energies' mean size. The film is taken to be this form of the crystal, though it may grow in another, or be amorphous.", "method": "Plane-wave PAW DFT in our DFT code. rev-vdW-DF2 made the structures and vibrations, from starts that learned potentials proposed, and r²SCAN+rVV10, optB88-vdW and RPBE are single points on those structures. optB88-vdW is close kin to rev-vdW-DF2, so their agreement shows little, and RPBE has no dispersion, so it binds large fragments too weakly. A star marks what is adsorbed. Each fragment is alone in its cell on a clean face, where a film that grows is crowded and rough. Energies are electronic, with no zero-point energy unless they say so. The slab is Ni48Si24, with its lowest 32 atoms held, in a cell of 1.05 nm² by 22.5 Å, with a dipole correction. Its k-mesh is 2×2 shifted for structures and 3×3 for energies, which are extrapolated from a Gaussian smearing of 0.2 eV. Each energy had a search for lower electronic states. rev-vdW-DF2's also tested for a magnet, and the other methods have spin only where it found one. Wavenumbers are with the slab held still, so by the reduced mass the stretch of a bond to one of its atoms is too low, by up to about half where that atom is much the lighter. Reactants and products are each at their lowest found, and apart, from runs that aren't among those timed here. Atoms count as bonded within 1.22 times the sum of their covalent radii plus 0.1 Å, and hollows of different stacking aren't told apart.", "search": "The learned potential PET-MAD began 18 scans and 40 guesses with the bonds half made, and refined the lowest, which it also tried at 24 other places. Another learned potential climbed from 32 copies of the lowest tops. DFT tried 2 of the lowest paths, and a lower one may exist. Moves between sites and conformers are taken to be faster than the step. One calculator jumped between all these structures, which is the likely cause of any warning on its trajectory's energy.", "known_errors": ["Against 15 barriers of small molecules on Ru, Rh, Ir and NiAl, derived from measurements (three are those of functionals that match molecular beams, one of them RPBE), the mean absolute error was 0.41 eV (46% of the mean size) in rev-vdW-DF2, 0.50 (55%) in r²SCAN+rVV10, 0.35 (39%) in optB88-vdW and 0.16 (18%) in RPBE. On average rev-vdW-DF2 put the 7 from the gas 0.56 eV (77%) too low, the 5 splittings on the surface 0.29 eV (31%) too low and the 3 recombinations 0.28 eV (22%) too high. In rev-vdW-DF2, 29 differences between them of over 0.2 eV (0.87 on average) were 58% off, and 86% had the right sign. So rev-vdW-DF2 missed our pass mark (0.2 eV and 25%, with differences under 50% off and 85% right in sign). RPBE met it. Trends between faces are barely tested. No measured case had a halogen, a precursor or a large ligand, or was on Mo or a silicide.", "A random 162 steps were searched again on PET-MAD alone, about three times as hard and from another seed. In rev-vdW-DF2 its top was over 0.1 eV lower (about 14% of a typical barrier) in 24, and that much higher in 11. Only 10 of the lower ones were converged saddles that lead to the products, and those were at most 0.5 eV lower.", "As a test of the program alone, VASP made r²SCAN+rVV10 single points on the same structures for 1099 steps of smaller fragments without spin. Its barriers differed from our DFT code's by a mean 0.004 eV (0.6% of their mean size), and by at most 0.03."], "outcome": "The top is a saddle that was converged on DFT's forces, with a negative curvature along its mode. DFT relaxations from its two sides gave the structures before and after it. Those could stop at 0.05 eV/Å, so either may be a shelf and no true minimum.", "top_above_the_reactants_eV": {"rev-vdW-DF2": 0.3, "r²SCAN+rVV10": 0.31, "optB88-vdW": 0.35, "RPBE": 0.36, "range": "0.06 eV, 18% of their mean size (0.05 eV without RPBE)"}, "reaction_energy_eV": {"rev-vdW-DF2": -0.19, "r²SCAN+rVV10": -0.29, "optB88-vdW": -0.16, "RPBE": -0.21, "range": "0.13 eV, 61% of their mean size (0.13 eV without RPBE)", "signs": "agree"}, "rates": {"about": "By transition-state theory, at kT/h over the highest in free energy of the top and the two sides, with no tunnelling, diffusion or count of equivalent paths. Where two fragments meet, a constant is per site, and is to be multiplied by both coverages. The adsorbate's atoms vibrate harmonically on a rigid slab, with imaginary modes and those under 50 cm⁻¹ raised to that, which understates the entropy of what is loosely bound.", "°C": [200, 300, 400], "forward": {"rev-vdW-DF2_zero_point_change_to_the_top_eV": -0.02, "rev-vdW-DF2_prefactor_over_the_top_at_300_°C_per_s": "4.7e+12", "log10_rate_constant_per_s": {"rev-vdW-DF2": [9.7, 10.2, 10.6], "r²SCAN+rVV10": [9.5, 10.1, 10.5], "optB88-vdW": [9.1, 9.8, 10.2], "RPBE": [9.0, 9.7, 10.1], "range": [0.7, 0.5, 0.5], "range_without_RPBE": [0.6, 0.4, 0.4]}}, "backward": {"rev-vdW-DF2_zero_point_change_to_the_top_eV": -0.01, "rev-vdW-DF2_prefactor_over_the_top_at_300_°C_per_s": "4.1e+12", "log10_rate_constant_per_s": {"rev-vdW-DF2": [7.5, 8.4, 9.1], "r²SCAN+rVV10": [6.4, 7.5, 8.3], "optB88-vdW": [7.3, 8.2, 8.9], "RPBE": [6.7, 7.7, 8.5], "range": [1.1, 0.9, 0.8], "range_without_RPBE": [1.1, 0.9, 0.8]}}}, "in_rev-vdW-DF2": {"apart": {"SiClCH2CHCH2*": "C to 1 Ni (×2); Si to 3 Ni and 1 Si; Cl to 1 Ni", "SiCH2CHCH2*": "C to 1 Ni (×2); Si to 4 Ni and 3 Si", "Cl*": "Cl to 2 Ni"}, "along_the_path": {"before": {"eV_against_the_top_on_the_structures_mesh": -0.03, "parting_Si9–Cl10_Å": 2.32, "bonded": "C to 1 Ni (×2); Si to 3 Ni and 2 Si; Cl to 1 Ni"}, "top": {"eV_against_the_top_on_the_structures_mesh": 0.0, "parting_Si9–Cl10_Å": 2.52, "bonded": "C to 1 Ni (×2); Si to 3 Ni and 3 Si; Cl to 1 Ni"}, "after": {"eV_against_the_top_on_the_structures_mesh": -0.34, "parting_Si9–Cl10_Å": 3.48, "bonded": "C to 1 Ni (×2); Si to 4 Ni and 2 Si; Cl to 2 Ni"}}, "at_the_top": {"bonds_to_the_slab_Å": {"C1–Ni(s)": [2.04], "C4–Ni(s)": [2.19], "Si9–Ni(s)": [2.27, 2.3, 2.59], "Si9–Si(s)": [2.7, 2.78, 2.84], "Cl10–Ni(s)": [2.33]}, "own_bonds_Å": {"C1–C4": 1.41, "C4–C6": 1.51, "C6–Si9": 1.95, "Si9–Cl10": 2.52}, "bader_charge_e": -0.05, "bader_charges_e": {"C1": -0.12, "C4": -0.1, "C6": -0.6, "Si9": 1.14, "Cl10": -0.56}, "work_function_eV": {"clean": 4.95, "with_it": 4.63}, "d_band_centre_of_the_bonded_atoms_when_clean_eV": -1.52, "largest_move_of_a_slab_atom_Å": 0.35, "wavenumbers_cm-1": "31i 87 92 109 164 183 218 226 271 352 385 416 620 680 711 868 875 936 1021 1113 1167 1212 1346 1372 1457 2914 2971 3020 3023 3111", "structure_Å": "C1 0.00 0.00 2.18; H2 0.99 -0.28 2.54; H3 -0.35 1.00 2.46; C4 -0.93 -1.00 1.86; H5 -0.60 -2.04 1.94; C6 -2.43 -0.80 1.99; H7 -2.75 -1.25 2.95; H8 -2.68 0.27 2.02; Si9 -3.61 -1.61 0.66; Cl10 -3.98 -3.77 1.91; Ni(s) 0.16 -0.16 0.16; Ni(s) -3.48 -1.33 -1.90; Si(s) -5.17 -3.09 -0.97; Si(s) -4.02 0.89 -0.63; Si(s) -1.22 -1.75 -0.75; Ni(s) -5.47 -0.89 -0.42; Ni(s) -2.85 -3.34 -0.64; Ni(s) -4.58 -5.12 0.10"}}, "run_times": ["a search for a fragment's poses with the learned potential PET-MAD (82 atoms): 695 s on 16 vCPUs (AMD EPYC).", "a search for a step's saddles with the learned potential PET-MAD (82 atoms): 1,185 s on 16 vCPUs (Intel Xeon).", "rev-vdW-DF2 search for a saddle and its ends in our DFT code, with the learned potential PET-MAD choosing the steps (82 atoms): 607 s on 16 vCPUs (Intel Xeon).", "rev-vdW-DF2 relaxation of a slab in our DFT code (72 atoms): 23 s on 16 vCPUs (AMD EPYC).", "rev-vdW-DF2 single point on a slab in our DFT code, with a search for lower electronic states, 3 runs (72 to 82 atoms): 21 to 217 s each on 16 vCPUs (AMD EPYC).", "r²SCAN+rVV10 single point on a slab in our DFT code, with a search for lower electronic states, 2 runs (72 to 82 atoms): 89 to 236 s each on 16 vCPUs (AMD EPYC, Intel Xeon).", "optB88-vdW single point on a slab in our DFT code, with a search for lower electronic states, 2 runs (72 to 82 atoms): 32 to 47 s each on 16 vCPUs (AMD EPYC).", "RPBE single point on a slab in our DFT code, with a search for lower electronic states, 2 runs (72 to 82 atoms): 26 to 32 s each on 16 vCPUs (AMD EPYC).", "searches for saddles and their ends with a learned potential, and not DFT (82 atoms): 21 s on one shared H100.", "rev-vdW-DF2 force constants of an adsorbate by finite differences in our DFT code, 2 runs (82 atoms): 439 to 452 s each on 16 vCPUs (AMD EPYC)."]}